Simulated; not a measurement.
{"formula": "K5H3Br2", "space_group": "C2/m", "property": "band gap", "method": {"name": "HSE06, without phonons or spin–orbit coupling, but for the values that name the coupling", "program": "dft"}, "notes": ["HSE06's band edges were sought on its k-mesh, at points where the ground state's bands lie at or near their edges, and where its own levels pointed to a narrower gap. So a place that symmetry doesn't fix is usually taken from those bands, and is only rough.", "Coordinates of k are in the reciprocal axes of the conventional cell."], "structure": {"cell": {"a": 14.731, "b": 4.292, "c": 10.59, "beta": 124.72}, "sites": [["K", "2a", 0, 0, 0], ["K", "4i", 0.0817, 0, 0.4086], ["K", "4i", 0.3083, 0, 0.182], ["H", "2d", 0, 0.5, 0.5], ["H", "4i", 0.1142, 0, 0.8764], ["Br", "4i", 0.3256, 0, 0.733]], "relaxed_in": "r²SCAN+rVV10", "starting_structure": "a calculated one from the Alexandria database"}, "values": {"band_gap_eV": 4.49, "gap_type": "indirect", "valence_top_at": "near k = (0, 0.4, 0)", "conduction_bottom_at": "zone-boundary point k = (1, 0, −0.5)", "least_direct_gap_eV": 4.74, "least_direct_gap_at": "near k = (0.9, 0, −0.53)", "band_gap_with_spin_orbit_eV": 4.49}, "ground_state": {"method": "r²SCAN+rVV10", "program": "dft", "energy_above_hull_meV_per_atom": 17, "band_gap_eV": 3.82, "magnetic_order": "none"}, "notes_on_the_results": {"notes": ["Spin–orbit coupling doesn't change the gap in r²SCAN on this structure, and so is taken not to change HSE06's."], "on_the_method": {"known_error": "In our tests on ten ionic halides to which it gave 4 to 6 eV, HSE06 was 1.1 to 2.6 eV narrower than the measured band gap."}}, "run_times": {"this_property": ["HSE06 single point with band energies (10 atoms, 24 k-points, bands at 3 k-points): 13 s on 16 vCPUs (Intel Xeon).", "r²SCAN single point, 2 runs (10 atoms): 8 s (40 k-points) and 16 s (144 k-points) on 4 vCPUs (Intel Xeon).", "r²SCAN single point with band energies (10 atoms, 40 k-points, bands at 88 k-points): 5 s on 16 vCPUs (Intel Xeon).", "r²SCAN single point with band energies, 2 runs (10 atoms, 40 k-points): 12 s (bands at 22 k-points) and 14 s (bands at 25 k-points) on 4 vCPUs (Intel Xeon).", "r²SCAN+SOC single point with band energies (10 atoms, 40 k-points, with a search for the band edges over many further k-points): 17 s on 16 vCPUs (Intel Xeon).", "Together these used 13 vCPU-minutes.", "Of these, the runs added for a study of the band edges with spin–orbit coupling (methods run: r²SCAN, r²SCAN+SOC) used 9.2 vCPU-minutes.", "A calculation may also rest on runs that weren't added for it."]}}